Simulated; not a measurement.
{"formula": "BaSnF6", "space_group": "R-3", "property": "point defect", "of": {"defect": "interstitial H"}, "method": {"name": "DD-RSH-CAM supercell at one k-point, with the atoms held where r²SCAN left them after a search in PBEsol, and corrected for its size", "program": "VASP 6.6.1, with our DFT code for the band gap and the permittivities, and pydefect 0.10.1 for the correction", "known_error": "Hydrogen's levels were 0.13 eV from measured ones on average in eight semiconductors, though in wide gaps it came out deep where a shallow state is also seen."}, "notes": ["Charges from +1 to −1 were calculated, in a supercell of 64 atoms whose images lie 9.9 Å apart. There, at one mean-value k-point, away from Γ, VASP relaxed ten defect structures with PBEsol, and then, with r²SCAN, the best at each charge that the defect held. A relaxation stops, often at its first step in the second functional, once it is predicted to gain under 4 meV more in the first or 8 meV in the second, and that gain is counted. One that runs out of steps may have up to 50 meV left. The size correction (after Kumagai and Oba) uses a static permittivity of 8.5 to 8.6 by axis.", "VASP then ran DD-RSH-CAM on three of the defect's structures and on the perfect cell, with the atoms held. Those are the states that were stable in r²SCAN or might become so, and the hybrid hasn't tested any other charge. The valence-band top is the perfect cell's highest level, moved by r²SCAN's step from its k-point to the true top, and the gap of 11.8 eV is DD-RSH-CAM's by our DFT code. These values leave out spin–orbit coupling, which hardly changes the ground state's gap. DD-RSH-CAM's share of exact exchange falls from 100% at short range to 43% at long range, which is the inverse of the crystal's electronic permittivity, and is half way between at 0.3 Å.", "Only its likeliest places were calculated, so a lower one may have been missed. Only the nearest neighbours are listed, so longer bonds may be left out.", "In our tests on seven alkali halides, DD-RSH-CAM's gap was within 0.45 eV of the measured one in five, and 0.8 and 1.3 eV too wide in the two fluorides. So this gap may be too wide, and levels may lie nearer one edge or both than is given.", "The remaining notes are on the crystal's structure and ground state.", "The gap of a halide in r²SCAN is typically 25 to 35% too narrow, by our tests."], "caution": "Some of these results are doubtful; see the notes after them.", "values": {"host_band_gap_eV": 11.79, "stable_charges": [1, -1], "transition_levels": [{"charges": "+1/-1", "above_valence_band_eV": 8.99, "below_conduction_band_eV": 2.8}]}, "structure": {"cell": {"a": 7.407, "c": 7.383}, "sites": [["Ba", "3a", 0, 0, 0], ["Sn", "3b", 0, 0, 0.5], ["F", "18f", 0.0669, 0.2346, 0.6657]], "relaxed_in": "r²SCAN", "starting_structure": "a calculated one from the Materials Project"}, "ground_state": {"method": "r²SCAN", "program": "our DFT code", "energy_above_hull_meV_per_atom": 0, "magnetic_order": "none"}, "notes_on_the_results": {"notes": ["As the Fermi level rises through the gap, the defect's charge goes from +1 to −1. (+1/−1) lies 8.99 eV above the valence-band top and 2.80 eV below the conduction-band bottom. It takes more than one electron at once (negative U), and there the charge 0 lies 0.80 eV higher.", "Counting from the valence-band top, the study from r²SCAN's energies, in HSE06's gap of 7.8 eV, has (+1/−1) at 6.13 eV. That puts (+1/−1) 1.71 eV below HSE06's conduction-band bottom.", "At a charge of +1, it has 2 F at 1.11 to 1.16 Å. At a charge of −1, it has 1 Sn at 1.70 Å, and 2 F atoms have moved 0.6 to 0.7 Å away from it.", "At a charge of −1, DD-RSH-CAM leaves a force of 1.0 eV/Å, net of any in the perfect cell, on an atom, so that state might gain up to some tenths of an eV by relaxing."]}, "run_times": {"this_property": ["Our DFT code, r²SCAN DFPT permittivity and Born charges with their ground state (8 atoms, 81 k-points, further k-points of its own for the field's response): 6 s on 16 vCPUs (AMD EPYC).", "Our DFT code, RPA@r²SCAN dielectric matrix at one q-point with its ground state (8 atoms, 2×2×2 k-mesh, 1,050 empty bands, 150 eV screening cutoff): 13 s on 16 vCPUs (AMD EPYC).", "Our DFT code, DD-RSH-CAM single point (8 atoms, 54 k-points): 15 s on 16 vCPUs (AMD EPYC).", "Our DFT code, r²SCAN single point (8 atoms, 81 k-points): 6 s on 4 vCPUs (AMD EPYC).", "Our DFT code, HSE06 single point (8 atoms, 54 k-points): 15 s on 16 vCPUs (AMD EPYC).", "Our DFT code, r²SCAN single point with band energies (8 atoms, 160 k-points, bands at 4 k-points): 7 s on 4 vCPUs (AMD EPYC).", "Our DFT code, r²SCAN DFPT Γ-point phonons, permittivity and Born charges with their ground state (8 atoms, 81 k-points, further k-points of its own for the field's response): 13 s on 16 vCPUs (AMD EPYC).", "pydefect, finite-size charge corrections, 12 runs: 2 to 4 s each on 4 vCPUs (Intel Xeon), summing to 36 s.", "Its runs, timed or not, include those on the perfect crystal, and the semilocal search for the defect's structures."]}}